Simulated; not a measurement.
{"formula": "Li3VF6", "space_group": "Pna2_1", "property": "band gap and magnetic moments under pressure", "method": {"name": "r²SCAN+U (U = 1 eV on V), from cells of slightly less and more volume with the shape and atoms relaxed, at 0 K", "program": "dft", "known_error": "In our tests of r²SCAN on nine mostly stiff crystals without moments, the gap's dE/d ln V was on average 1.0 eV from the measured one and its dE/dP 7 meV per GPa, though a soft crystal's error per GPa can be many times that, and those tests say nothing of a magnet's slopes."}, "notes": ["The remaining notes are on the crystal's structure and ground state.", "In our tests on five chlorides and bromides, the gap in r²SCAN with a U was up to 1.5 eV too narrow. We have tested no fluoride, whose gap may be several eV too narrow.", "r²SCAN+U can choose the wrong magnetic order, or give one to a crystal that really has none."], "caution": "Some of these results are doubtful; see the notes after them.", "structure": {"cell": {"a": 9.477, "b": 8.46, "c": 5.01}, "sites": [["Li", "4a", 0.1014, 0.0559, 0], ["Li", "4a", 0.1246, 0.6351, 0.4931], ["Li", "4a", 0.1496, 0.4473, 0.9959], ["V", "4a", 0.1288, 0.2593, 0.498], ["F", "4a", 0.0097, 0.4191, 0.6779], ["F", "4a", 0.0202, 0.0918, 0.6519], ["F", "4a", 0.0221, 0.2555, 0.1669], ["F", "4a", 0.2311, 0.4389, 0.3495], ["F", "4a", 0.241, 0.2639, 0.82], ["F", "4a", 0.2505, 0.1072, 0.3135]], "relaxed_in": "r²SCAN+U (U = 1 eV on V)", "starting_structure": "a calculated one from the Materials Cloud three-dimensional crystals database, as copied in the data set Massive Atomic Diversity"}, "values": {"gap_slope_with_pressure_meV_per_GPa": -6.9, "gap_slope_with_log_volume_eV": 0.42, "least_direct_gap_slope_with_log_volume_eV": 0.6, "log_moment_slope_with_log_volume": 0.0, "hydrostatic_bulk_modulus_GPa": 60.3}, "ground_state": {"method": "r²SCAN+U", "program": "dft", "energy_above_hull_meV_per_atom": 0, "band_gap_eV": 1.85, "magnetic_order": "ferromagnetic", "kind_of_order_is_decided_in_this_method": false}, "notes_on_the_results": {"notes": ["With 2% less and more volume (steps of 0.02 in ln V), and the shape and atoms relaxed, in the same magnetic order, the pressure changes by +1.26 and −1.15 GPa, which is a bulk modulus of 60.3 GPa. Each 1% of volume changes a by 0.48%, b by 0.25% and c by 0.27%.", "The r²SCAN+U gap changes by −8 meV when squeezed and by +8 meV when stretched, so dE/d ln V is 0.42 eV and dE/dP is −6.9 meV per GPa.", "The least direct gap changes by −12 meV when squeezed and by +12 meV when stretched, so its dE/d ln V is 0.60 eV and its dE/dP is −9.9 meV per GPa.", "The integral of the spin density's size, which is 0.21 μB per atom, changes by +0.01% when squeezed and by 0.00% when stretched, so d ln m/d ln V is 0.00. The net moment doesn't change.", "A slope of under 1 eV in the volume is within the method's error, so even its sign is unsure.", "The remaining notes are on the crystal's structure and ground state.", "The magnetic order is undecided, since the lowest states are too close to rank with confidence.", "The gap depends on the order: in r²SCAN+U and on the same k-points, another state, with opposed spins and no net moment, has a gap that is 0.06 eV wider."]}, "run_times": {"this_property": ["r²SCAN+U relaxation in a fixed cell, 6 runs (40 atoms, 108 k-points, spin-polarised): from 88 s (2 steps) to 5.2 min (8 steps) on 16 vCPUs (AMD EPYC), summing to 17 min.", "r²SCAN+U single point with band energies, 3 runs (40 atoms, 108 k-points, spin-polarised): from 64 s to 87 s (both of those: bands at 53 k-points) on 16 vCPUs (AMD EPYC), summing to 3.9 min.", "Together these used 5.5 vCPU-hours."]}}